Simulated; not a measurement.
{"formula": "CaPtZn2Ge", "space_group": "Imm2", "property": "optical response and colour of a metal", "method": {"name": "r²SCAN", "program": "dft", "known_error": "In our tests on 21 metals, its reflectance near 633 nm missed the measured one by 4 percentage points in the median, but by 19 to 28 in copper, TiN and AuAl₂, and in an earlier test by 38 in VN."}, "notes": ["The spectrum is that of independent particles, without local fields or spin–orbit coupling. The free electrons' damping isn't calculated, but taken as 0.1 eV. The transitions between bands are smeared by 0.1 eV, and their lifetimes, which would smooth peaks and dips, are left out.", "A reflectance is a flat surface's at normal incidence, and the colour is that of its mirror reflection in daylight. They and ε are means over polarisations. The film is free-standing and has that mean ε, and the sunlight is AM1.5G. The sphere is far smaller than the wavelength, and a value for a range is a mean over photon energy.", "The lowest plasmon is taken as the first energy at which ε₁ rises through zero with an ε₂ under 2, or under 5 if that zero is sharp. The strongest peak of energy loss can lie far higher. Over 8 eV ε₁ often grazes zero, so the plasmon can be many eV wide, and another zero could have counted. Its energy hasn't been tested against measurement."], "structure": {"cell": {"a": 4.157, "b": 4.146, "c": 10.671}, "sites": [["Ca", "2a", 0, 0, 0], ["Pt", "2b", 0, 0.5, 0.2444], ["Zn", "2a", 0, 0, 0.383], ["Zn", "2b", 0, 0.5, 0.7507], ["Ge", "2a", 0, 0, 0.6149]], "relaxed_in": "r²SCAN", "starting_structure": "a calculated one from the Alexandria database"}, "values": {"unscreened_plasma_energy_of_free_electrons_eV": 5.68, "least_unscreened_plasma_energy_over_polarisations_eV": 5.43, "polarisation_of_plasmon_and_onset": "along a", "lowest_plasmon_eV": 14.13, "interband_onset_eV": null, "reflectance_percent": {"450 nm": 44, "550 nm": 57, "633 nm": 66, "650 nm": 66}, "permittivity_at_633_nm": {"ε1": -9.9, "ε2": 12}, "interband_ε2": {"0.5 eV": 60, "0.75 eV": 47, "1 eV": 23, "1.25 eV": 20, "1.5 eV": 13, "2 eV": 11, "3 eV": 7.6, "5 eV": 6.9}, "plasmonic_quality_−ε1/ε2_at_633_nm": 0.81, "colour_CIELAB": {"L*": 80, "a*": 2, "b*": 14, "C*": 14}, "sunlight_absorbed_by_an_opaque_piece_percent": 35, "daylight_through_a_10_nm_film_percent": 41, "width_of_hyperbolic_range_eV": 0.0, "absorption_of_a_small_sphere_in_water_um2_per_um3": {"400 to 700 nm": 28, "700 to 1350 nm": 5.7}, "mean_interband_ε2_from_800_to_2500_nm": 31}, "ground_state": {"method": "r²SCAN", "program": "dft", "energy_above_hull_meV_per_atom": 99, "magnetic_order": "none"}, "notes_on_the_results": {"notes": ["The free electrons' plasma energy is 5.68 eV (6.1 along a, 5.4 along b and 5.5 along c). The plasmon is given for light polarised along a, where the crystal conducts best. That polarisation's ε₁ first rises through zero at 3.12 eV, but with an ε₂ of 6.9 that is too damped to count as a plasmon. The lowest zero that is sharp, or has little loss, is the plasmon at 14.13 eV.", "For light polarised along a, the ε₂ of the transitions between bands is already over 1 at 0.3 eV, the lowest energy that is looked at, so no onset is given. A clear window, in which it stays under 1 just above the plasmon, is looked for only where the plasmon lies under 5 eV.", "At 633 nm, depending on the polarisation, it reflects 70% along a, 64% along b and 63% along c, a contrast of 6 points by the unrounded values.", "The absorption of a small sphere of it in water has no strong, clear peak between 0.5 and 5 eV, but rises to 71 μm² per μm³ by 5 eV. The sphere's plasmon needs ε₁ near −3.5 and a small ε₂.", "From 2.90 eV to 4.64 eV, ε₁ is negative for one polarisation and positive for another, and that is the widest of several such stretches. But to count as hyperbolic it has to be larger in size than ε₂ in both, and no such range is 0.05 eV wide. Within that stretch it comes nearest at 3.80 eV, where ε is −0.53 + 7.2i along a, −1.7 + 8.0i along b and 1.9 + 7.4i along c."]}, "run_times": {"this_property": ["r²SCAN single point with independent-particle optics (5 atoms, 768 k-points, 384-point k-mesh for the optics, 73 bands, k·p interpolation between the k-points): 76 s on 4 vCPUs (Intel Xeon)."]}}